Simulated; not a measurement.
{"molecule": "WH2Cl", "what": "The cross section and rate for the ionisation of chlorodihydridotungsten by electrons, with its polarisability, in the gas", "formula": "H2ClW", "about": "Each species is calculated as one molecule in vacuum, in its lowest form found. Molecules are chosen to fill series, and some have never been made.", "series": ["The ions of MH2Cl, in the gas", "The ions of WClX2, in the gas", "The ions of WH2X, in the gas", "The ions of WHₙCl, in the gas", "The ions of WH₃₋ₙClₙ, in the gas", "The ions of WH2Clₙ, in the gas"], "method": {"structure": "The lowest form found of the neutral, a quartet, from starts that the learned potential OrbMol-v2 proposed. It was relaxed in ωB97X-D3(BJ), in PySCF.", "cross_section": "The binary-encounter-Bethe (BEB) model of Kim and Rudd (Phys. Rev. A 50, 3954), a formula with no fitted constant, on the binding and kinetic energies of Hartree–Fock orbitals from PySCF 2.15.1. Those are in def2-TZVP. The level with the largest share (90%) of the orbital that ωB97X-D3(BJ)'s ion lacks is moved to ωB97M-V's vertical ionisation energy, as is any that lies above that, and the others keep Hartree–Fock's energies, which are often too deep. The rates depend strongly on those levels, so they're rougher than the peak. It's the total over all the ions that a collision gives, but leaves out excitation followed by autoionisation. Orbitals of like energies are listed together. Atoms beyond Ne have that basis uncontracted, and SBKJC core potentials, after Huo and Kim (Chem. Phys. Lett. 319, 576). Ionisation from those cores is left out.", "on_G₀W₀'s_levels": "The same sum, on ωB97X-D3(BJ)'s orbitals in that basis, with their binding energies from PySCF's G₀W₀ (density-fitted, by analytic continuation), and with no level moved. Each estimates a band of the photoelectron spectrum, without spin–orbit coupling, though beyond about 20 eV a real band often breaks up into satellites. Levels that DFT puts deeper than 40 eV only keep DFT's energies, and are marked so. A level's make-up is Löwdin's, in the free atoms' orbitals. Each spin has levels of its own, which only roughly stand for the ion's multiplets.", "dipole_and_polarisability": "ωB97M-V without its VV10 term, in PySCF, with all electrons in x2c-TZVPPall and diffuse functions. The polarisability is the electronic part alone, from the dipole in small static fields."}, "checks_against_measurements": ["On 1 measured peak cross section of a transition metal's compound, BEB on Hartree–Fock's levels is off by 0.30 Å² (2.0%), but that is too few to judge. BEB on G₀W₀'s levels is off by 9.7%.", "The rates, and the cross sections away from the peak, aren't checked.", "On 23 measured first photoelectron bands of transition metals' compounds (mostly closed shells), G₀W₀ is off by a mean of 0.25 eV (2.6%) and at most 0.7 eV, which passes the limit of 5% that was set beforehand. Their deeper levels aren't checked.", "On 16 measured polarisabilities (of hydrides, halides, three metallocenes and OsO4), ωB97M-V is off by a mean of 0.31 Å³ (3.6%), which passes the limit of 6% that was set beforehand, as do its trends. It had no case like this one, so this counts as unchecked."], "vertical_ionisation_energy_eV": {"ωB97M-V": 8.6, "PBE0-D3(BJ)": 8.61, "r²SCAN-D4": 8.57, "B2GP-PLYP-D3(BJ)": 8.53, "CCSD(T)": 8.56}, "Hartree–Fock_orbitals_[binding_eV,kinetic_eV,electrons]": [[10.2, 40.0, 1, "moved to the ionisation energy"], [10.7, 39.8, 2], [12.2, 20.9, 1], [12.4, 25.8, 1], [12.9, 20.8, 2], [13.1, 22.6, 2], [13.7, 26.0, 2], [14.6, 24.2, 2], [29.2, 15.7, 2], [50.7, 51.3, 1], [52.2, 50.2, 2], [56.4, 49.1, 3], [92.7, 37.0, 1], [95.9, 36.1, 1]], "BEB_cross_section_Å²": {"10 eV": 0.116, "12 eV": 0.408, "15 eV": 1.63, "20 eV": 4.07, "30 eV": 6.93, "50 eV": 8.89, "70 eV": 9.15, "100 eV": 8.74, "200 eV": 6.78, "500 eV": 3.92, "1000 eV": 2.36}, "its_peak": {"eV": 68, "Å²": 9.16}, "BEB_rate_coefficient_for_Maxwellian_electrons_m³_per_s": {"kT = 2 eV": {"value": 2.8e-16, "with_the_methods'_highest_and_lowest_ionisation_energies": [2.8e-16, 2.9e-16]}, "kT = 3 eV": {"value": 2.2e-15, "with_the_methods'_highest_and_lowest_ionisation_energies": [2.2e-15, 2.3e-15]}, "kT = 5 eV": {"value": 1.4e-14, "with_the_methods'_highest_and_lowest_ionisation_energies": [1.4e-14, 1.4e-14]}, "kT = 10 eV": {"value": 7e-14, "with_the_methods'_highest_and_lowest_ionisation_energies": [7e-14, 7.1e-14]}}, "on_G₀W₀'s_levels": {"G₀W₀_levels_[binding_eV,kinetic_eV,electrons,make-up]": [[8.6, 41.9, 1, "75% W 5d, 20% Cl 3p"], [8.9, 42.7, 1, "89% W 5d"], [9.1, 37.5, 1, "81% W 5d"], [11.4, 22.4, 1, "55% H 1s, 24% Cl 3p"], [11.7, 24.4, 1, "46% H 1s, 28% Cl 3p"], [12.2, 21.6, 2, "52% Cl 3p, 27% H 1s"], [12.4, 21.9, 1, "43% H 1s, 20% Cl 3p"], [12.5, 23.6, 1, "68% Cl 3p, 22% W 5d"], [12.8, 24.9, 2, "64% Cl 3p, 28% W 5d"], [13.8, 24.3, 2, "71% Cl 3p"], [24.8, 15.8, 2, "91% Cl 3s"], [47.6, 50.5, 2, "99% W 5p", "DFT's"], [48.4, 49.9, 1, "98% W 5p", "DFT's"], [50.0, 49.6, 3, "99% W 5p", "DFT's"], [84.7, 37.2, 2, "98% W 5s", "DFT's"]], "BEB_cross_section_Å²": {"10 eV": 0.256, "12 eV": 0.767, "15 eV": 2.5, "20 eV": 5.19, "30 eV": 8.28, "50 eV": 10.2, "70 eV": 10.4, "100 eV": 9.88, "200 eV": 7.57, "500 eV": 4.33, "1000 eV": 2.6}, "its_peak": {"eV": 64, "Å²": 10.5}, "BEB_rate_coefficient_for_Maxwellian_electrons_m³_per_s": {"kT = 2 eV": 4.6e-16, "kT = 3 eV": 3.3e-15, "kT = 5 eV": 1.9e-14, "kT = 10 eV": 8.7e-14}, "agreement": "Its first level, at 8.57 eV, is 1% below ωB97M-V's vertical ionisation energy without its spin–orbit shift. Its peak is 14% above that on Hartree–Fock's levels, and its rate at kT = 3 eV is 48% above theirs."}, "in_ωB97M-V": {"dipole_moment_D": 1.52, "mean_polarisability_Å³": 9.2}, "atoms_in_ωB97X-D3(BJ)_Å": "W 0.000 0.000 0.000; H -0.274 1.134 -1.256; H -1.104 0.218 1.292; Cl 2.149 -0.391 0.559", "run_times": ["ωB97X-D3(BJ) relaxations of a neutral species, with its vibrations, and its single points in four functionals and with spin–orbit coupling, and its ions at that structure, its Hartree–Fock orbitals and its dipole in small fields, in PySCF (4 atoms): 445 s on 4 vCPUs (AMD EPYC).", "ωB97X-D3(BJ) single points of a neutral and its cation, with the neutral's Hartree–Fock orbitals and G0W0 levels, in PySCF (4 atoms): 29 s on 4 vCPUs (Intel Xeon)."]}